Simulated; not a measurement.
{"step": "CH3OH* → CH3* + OH*", "covered_by": "C2H5*, 8 in the cell, or 5.9 a nm²", "face": "Ru(10-15)", "about": "Part of a network of reactions for the thermal atomic layer deposition of Ru on itself. The slab was cut from the crystal at rev-vdW-DF2's lattice (a = 2.711, c = 4.276 Å), and is 7.2 Å thick, with its lowest 50% of atoms held. It has narrow (0001) terraces, between steps of both close-packed sorts. In rev-vdW-DF2's tests of this slab with Cl, CO and an adatom, a finer k-mesh than the energies' moved an energy of adsorption by up to 0.01 eV (0.6%), a wider cell (where the site was the same) by 0.01 eV (0.6%), and more held layers by 0.13 eV (7.0%), where the percentages are of those energies' mean size.", "method": "Plane-wave PAW DFT in our DFT code. rev-vdW-DF2 made the structures and vibrations, from starts that learned potentials proposed, and r²SCAN+rVV10, optB88-vdW and RPBE are single points on those structures. optB88-vdW is close kin to rev-vdW-DF2, so their agreement shows little. RPBE has no dispersion, so it binds large fragments too weakly, to the slab and to each other. A star marks what is adsorbed. Energies are electronic, with no zero-point energy unless they say so. PET-MAD ran with D3 dispersion. The slab is Ru80, with its lowest 40 atoms held, in a cell of 1.35 nm² by 25 Å, with a dipole correction. Its k-mesh is 2×2 shifted for structures and 3×3 for energies, which are extrapolated from a Gaussian smearing of 0.2 eV. Each energy had a search for lower electronic states. rev-vdW-DF2's also tested for a magnet, and the other methods have spin only where it found one. In a bond or a structure the slab's atoms are marked (s) and the layer's (l), and z is from the slab's highest atom under the layer alone. Atoms count as bonded within 1.22 times the sum of their covalent radii plus 0.1 Å, and hollows of different stacking aren't told apart. Wavenumbers are with the slab held still, so by the reduced mass the stretch of a bond to one of its atoms is too low, by up to about half where that atom is much the lighter. The layer is held still too, so the stretch of a heavy atom's bond to one of its light atoms can be several times too low. The layer's copies are spectators, and whatever the equation names is added to them. Every structure has that same count, which stay whole on the slab but are arranged anew, and its energy is taken against the layer alone, as its own search arranged it, which needn't be the lowest way. What is added can squeeze the spectators into the rest of a small cell, which can cost more than on a wide face at this coverage. Only a metal atom that is added, bare or in a complex, may bond to spectators, and not if one of its ligands is their like. Any other bond to one counts as another species, and so as another step. Whether such a layer would form, or last at a process's temperature, isn't tested here. Each reactant and product is at its lowest found, in a cell of its own with the whole layer.", "the_layer_alone_in_rev-vdW-DF2": {"copies_by_their_bonds": {"C to 2 Ru; H to 1 Ru": 3, "C to 1 Ru": 2, "C to 3 Ru; H to 1 Ru (×2)": 1, "C to 2 Ru": 1, "C to 3 Ru": 1}}, "search": "The learned potential PET-MAD began 18 scans and 40 guesses with the bonds half made, tried tops in 112 further arrangements of the spectators, and refined the lowest. A further search put DFT's top on the clean face among the spectators. DFT tried only the lowest few paths, and a lower one may exist. Moves between sites, of the spectators too, are taken to be faster than the step.", "known_errors": ["Against 15 barriers of small molecules on Ru, Rh, Ir and NiAl, derived from measurements (three are those of functionals that match molecular beams, one of them RPBE), the mean absolute error was 0.41 eV (46% of the mean size) in rev-vdW-DF2, 0.50 (55%) in r²SCAN+rVV10, 0.35 (39%) in optB88-vdW and 0.16 (18%) in RPBE. On average rev-vdW-DF2 put the 7 from the gas 0.56 eV (77%) too low, the 5 splittings on the surface 0.29 eV (31%) too low and the 3 recombinations 0.28 eV (22%) too high. In rev-vdW-DF2, 29 differences between them of over 0.2 eV (0.87 on average) were 58% off, and 86% had the right sign. So rev-vdW-DF2 missed our pass mark (0.2 eV and 25%, with differences under 50% off and 85% right in sign). RPBE met it. Trends between faces are barely tested. No measured case had a halogen, a precursor or a large ligand, or was on Mo or a silicide.", "That check is of clean faces. Among spectators only two values were checked, water's binding among O on Ru and CO's barrier to burning among O on Rh (with 0.44 of a layer, against the measured 0.5), and the mean absolute error was 0.18 eV (20% of the mean size) in rev-vdW-DF2, 0.33 (37%) in r²SCAN+rVV10, 0.18 (21%) in optB88-vdW and 0.27 (30%) in RPBE. These are too few for a pass.", "A lower arrangement may exist. A fragment that is no step's reactant has seldom had such a start.", "Of 161 random states and tops on covered faces, a search twice as long from another seed found one lower by over 0.1 eV for 29 (18%), by 1.12 eV at most, and only a higher one for 25. It found one for 1 of the 2 that had none.", "In 14 random cases with no spin in the narrower cells, VASP's r²SCAN+rVV10 gave the saddles' heights over their two ends within 0.008 eV of this program's on average (1.0% of their mean size), and 0.04 eV at worst."], "outcome": "The top is a saddle that was converged on DFT's forces, with a negative curvature along its mode. DFT relaxations from its two sides gave the structures before and after it. Those could stop at 0.05 eV/Å, so either may be a shelf and no true minimum.", "top_above_the_reactants_eV": {"covered": {"rev-vdW-DF2": 1.54, "r²SCAN+rVV10": 1.55, "optB88-vdW": 1.58, "RPBE": 1.85, "range": "0.31 eV, 19% of their mean size (0.04 eV without RPBE)"}, "clean": {"rev-vdW-DF2": 1.18, "r²SCAN+rVV10": 1.24, "optB88-vdW": 1.22, "RPBE": 1.31}}, "top_above_the_free_molecule_eV": {"covered": {"rev-vdW-DF2": 1.01, "r²SCAN+rVV10": 0.83, "optB88-vdW": 1.08, "RPBE": 2.53, "range": "1.70 eV, 125% of their mean size (0.25 eV without RPBE)", "signs": "agree"}, "clean": {"rev-vdW-DF2": 0.16, "r²SCAN+rVV10": 0.04, "optB88-vdW": 0.18, "RPBE": 0.9}}, "top_above_the_products_eV": {"covered": {"rev-vdW-DF2": 1.86, "r²SCAN+rVV10": 1.96, "optB88-vdW": 2.0, "RPBE": 1.83, "range": "0.17 eV, 9% of their mean size (0.14 eV without RPBE)"}, "clean": {"rev-vdW-DF2": 2.53, "r²SCAN+rVV10": 2.73, "optB88-vdW": 2.53, "RPBE": 2.58}}, "reaction_energy_eV": {"covered": {"rev-vdW-DF2": -0.32, "r²SCAN+rVV10": -0.41, "optB88-vdW": -0.42, "RPBE": 0.02, "range": "0.44 eV, 150% of their mean size (0.10 eV without RPBE)", "signs": "too near zero to tell"}, "clean": {"rev-vdW-DF2": -1.35, "r²SCAN+rVV10": -1.49, "optB88-vdW": -1.31, "RPBE": -1.27}}, "rise_of_the_top_from_the_clean_face_eV": {"rev-vdW-DF2": 0.85, "r²SCAN+rVV10": 0.79, "optB88-vdW": 0.9, "RPBE": 1.63, "range": "0.84 eV, 81% of their mean size (0.11 eV without RPBE)", "signs": "agree"}, "rates": {"about": "By transition-state theory, at kT/h over the highest in free energy of the top and the two sides, with no tunnelling, diffusion or count of equivalent paths. Where two fragments meet, a constant is per site, and is to be multiplied by both coverages. The adsorbate's atoms vibrate harmonically on a rigid slab, with imaginary modes and those under 50 cm⁻¹ raised to that, which understates the entropy of what is loosely bound. They leave out the layer's own vibrations and the entropy of its arrangements.", "°C": [200, 300, 400], "forward": {"rev-vdW-DF2_zero_point_change_to_the_top_eV": -0.12, "rev-vdW-DF2_prefactor_over_the_top_at_300_°C_per_s": "3.2e+12", "log10_rate_constant_per_s": {"rev-vdW-DF2": [-2.7, 0.0, 2.0], "r²SCAN+rVV10": [-2.8, -0.1, 1.9], "optB88-vdW": [-3.2, -0.4, 1.6], "RPBE": [-6.0, -2.7, -0.4], "range": [3.3, 2.7, 2.4], "range_without_RPBE": [0.5, 0.4, 0.4]}}, "backward": {"rev-vdW-DF2_zero_point_change_to_the_top_eV": -0.04, "rev-vdW-DF2_prefactor_over_the_top_at_300_°C_per_s": "8.6e+12", "log10_rate_constant_per_s": {"rev-vdW-DF2": [-6.5, -3.1, -0.7], "r²SCAN+rVV10": [-7.6, -4.0, -1.4], "optB88-vdW": [-8.1, -4.4, -1.8], "RPBE": [-6.2, -2.8, -0.4], "range": [1.9, 1.6, 1.4], "range_without_RPBE": [1.6, 1.3, 1.1]}}, "from_the_gas": {"about": "Of an ideal gas that is trapped at every collision, and then either leaves or takes this step, on 15 sites a nm². It assumes a free way to where the path begins, which may be a ready hole in the layer, so the real chance may be orders of magnitude lower.", "collisions_per_site_and_s_at_10_Pa": [14000.0, 13000.0, 12000.0], "log10_chance_per_collision_if_the_way_in_is_free": {"rev-vdW-DF2": [-14.5, -12.6, -11.2], "r²SCAN+rVV10": [-12.6, -11.0, -9.9], "optB88-vdW": [-15.2, -13.2, -11.7], "RPBE": [-30.6, -25.9, -22.6], "range": [18.0, 14.9, 12.7], "range_without_RPBE": [2.6, 2.2, 1.8]}}}, "in_rev-vdW-DF2": {"apart": {"CH3OH*": "O to 1 Ru", "CH3*": "C to 1 Ru", "OH*": "O to 2 Ru"}, "along_the_path": {"before": {"eV_against_the_top_on_the_structures_mesh": -1.54, "parting_C1–O5_Å": 1.44, "bonded": "O to 1 Ru"}, "top": {"eV_against_the_top_on_the_structures_mesh": 0.0, "parting_C1–O5_Å": 1.95, "bonded": "C to 1 Ru; O to 1 Ru"}, "after": {"eV_against_the_top_on_the_structures_mesh": -1.3, "parting_C1–O5_Å": 3.03, "bonded": "C to 1 Ru; O to 1 Ru"}}, "at_the_top": {"bonds_to_the_slab_Å": {"C1–Ru(s)": [2.48], "O5–Ru(s)": [2.13]}, "own_bonds_Å": {"C1–H2": 1.1, "C1–H3": 1.09, "C1–H4": 1.09, "O5–H6": 0.98}, "bader_charge_e": -0.3, "bader_charges_e": {"C1": -0.06, "H2": 0.07, "H3": 0.07, "H4": 0.05, "O5": -0.95, "H6": 0.52}, "work_function_eV": {"the_layer_alone": 3.86, "with_it": 3.61}, "wavenumbers_cm-1": "584i 154 161 213 243 289 329 584 760 849 902 980 1250 1320 2798 2984 3086 3577", "to_the_nearest_spectators_Å": ["H3–H(l) 2.00", "H3–H(l) 2.02", "H6–H(l) 2.21"], "structure_Å": "C1 0.00 0.00 1.14; H2 0.26 0.97 0.70; H3 -0.31 -0.87 0.54; H4 0.18 -0.16 2.21; O5 -1.83 0.66 1.12; H6 -1.62 1.60 1.32; Ru(s) 2.06 -0.02 -0.25; Ru(s) -2.49 0.74 -0.91; H(l) -1.96 -1.94 0.90; H(l) 0.08 -2.71 1.27; H(l) -2.55 3.56 0.93"}}, "notes": ["In RPBE the reactant lies above the free molecule at this structure, so barriers and rates from that state mean little there."], "run_times": ["a search for a fragment's layers with the learned potential PET-MAD (178 atoms): 8,970 s on 16 vCPUs (AMD EPYC).", "anneals by molecular dynamics, and relaxations with a learned potential, and not DFT (136 atoms): 132 s on one shared H100.", "relaxations with a learned potential, and not DFT (136 atoms): 3 s on one shared H100.", "rev-vdW-DF2 relaxation of a slab in our DFT code, 5 runs (136 atoms): 249 to 391 s each on 16 vCPUs (AMD EPYC, Intel Xeon).", "rev-vdW-DF2 single point on a slab in our DFT code, with a search for lower electronic states, 3 runs (136 to 142 atoms): 41 to 1,256 s each on 16 vCPUs (AMD EPYC, Intel Xeon).", "a search for a fragment's poses with the learned potential PET-MAD (86 atoms): 232 s on 16 vCPUs (AMD EPYC).", "a search for a step's saddles with the learned potential PET-MAD, 3 runs (86 to 142 atoms): 1,767 to 4,604 s each on 16 vCPUs (AMD EPYC, Intel Xeon).", "a search for a fragment's poses among spectators with the learned potential PET-MAD (142 atoms): 1,343 s on 16 vCPUs (Intel Xeon).", "rev-vdW-DF2 search for a saddle and its ends in our DFT code, with the learned potential PET-MAD choosing the steps, 2 runs (142 atoms): 1,064 to 1,078 s each on 16 vCPUs (AMD EPYC).", "r²SCAN+rVV10 single point on a slab in our DFT code, with a search for lower electronic states, 2 runs (136 to 142 atoms): 219 to 827 s each on 16 vCPUs (AMD EPYC, Intel Xeon).", "optB88-vdW single point on a slab in our DFT code, with a search for lower electronic states, 2 runs (136 to 142 atoms): 66 to 217 s each on 16 vCPUs (AMD EPYC, Intel Xeon).", "RPBE single point on a slab in our DFT code, with a search for lower electronic states, 2 runs (136 to 142 atoms): 54 to 96 s each on 16 vCPUs (AMD EPYC).", "rev-vdW-DF2 force constants of an adsorbate by finite differences in our DFT code (142 atoms): 799 s on 16 vCPUs (AMD EPYC)."]}